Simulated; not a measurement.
{"formula": "Cu7In3", "space_group": "P-1", "property": "relaxed structure and formation energy", "method": {"name": "r²SCAN", "program": "dft", "known_error": "On alloys and other crystals with few anions or none in our tests, it missed measured formation enthalpies by 0.05 eV per atom and volumes by 1.5% on average. Its competing phases and elements may have used any of our builds. Put on one zero, their energies agreed within 0.13 meV per atom in nine of ten, but about one magnetic run in fifty ended in another state."}, "notes": ["A learned potential took the relaxation's first steps, and DFT finished it. No distortion of lower symmetry was looked for, except any that an order of spins or orbitals brings, so the crystal may be unstable against one.", "The hull is built from a list of measured and predicted phases of these elements, in the same method. Most of those were relaxed by a learned potential and then loosely by DFT, which in a few left the potential's cell as it was.", "In our tests the cohesive energies of 22 transition metals missed by 0.4 eV per atom on average, and a compound carries its elements' errors in proportion.", "The states at the Fermi level are averaged over about 0.1 eV.", "A label such as Cu1 counts that element's sites, in the structure's order.", "The formation energy is relative to fcc Cu and tetragonal In.", "Our list of phases has no other structure of this formula, so none was compared."], "values": {"formation_energy_eV_per_atom": -0.038, "energy_above_hull_meV_per_atom": 0, "cohesive_energy_eV_per_atom": 3.48, "band_gap_eV": 0.0, "states_at_fermi_level_per_eV_per_atom": 0.23, "unenhanced_sommerfeld_coefficient_mJ_per_K2_per_mol_of_atoms": 0.54, "density_g_per_cm3": 9.1, "volume_Å3_per_atom": 14.4, "magnetic_order": "none", "dimensions_of_bonding": 3, "is_polar": false, "nearest_neighbours_Å": {"Cu–Cu": 2.47, "Cu–In": 2.58}, "neighbours": {"Cu1, Cu2 and Cu4": "8 Cu at 2.49 to 2.65 Å and 4 In at 2.65 to 2.90 Å [icosahedron]", "Cu3 and Cu9": "8 Cu at 2.49 to 2.70 Å and 4 In at 2.74 to 2.95 Å [icosahedron]", "Cu5 and Cu12": "9 Cu at 2.58 to 3.11 Å and 4 In at 2.62 to 2.90 Å", "Cu6": "7 Cu at 2.53 to 2.68 Å and 5 In at 2.69 to 2.93 Å [distorted icosahedron]", "Cu7": "6 Cu at 2.59 to 2.80 Å and 6 In at 2.70 to 2.99 Å", "Cu8 and Cu15": "6 Cu at 2.56 to 2.88 Å and 5 In at 2.58 to 2.80 Å", "Cu10": "7 Cu (6 at 2.52 to 2.69 and 1 at 3.10 Å) and 5 In at 2.63 to 2.88 Å", "Cu11": "8 Cu at 2.47 to 2.90 Å and 5 In at 2.72 to 3.04 Å", "Cu13": "8 Cu at 2.47 to 3.00 Å and 5 In at 2.69 to 3.07 Å", "Cu14": "6 Cu at 2.56 to 3.11 Å and 6 In at 2.68 to 2.96 Å", "In1, In2 and In3": "11 Cu at 2.58 to 2.99 Å and 1 In at 3.12 to 3.20 Å", "In4": "11 Cu at 2.60 to 2.99 Å and 1 In at 3.20 Å", "In5": "11 Cu at 2.62 to 3.07 Å and 3 In (1 at 3.16, 1 at 3.27 and 1 at 3.33 Å)", "In6": "11 Cu at 2.63 to 2.90 Å"}, "lowest_mixture_of_other_formulas": [{"formula": "Cu10In7", "space_group": "C2/m", "share_of_atoms": 0.729, "formation_energy_eV_per_atom": -0.051, "structure_is_from": "the Materials Project"}, {"formula": "Cu", "share_of_atoms": 0.271}], "energy_above_that_mixture_meV_per_atom": -1}, "measured": ["Measured at an unlisted temperature: a = 6.724 Å, b = 9.126 Å, c = 10.071 Å, α = 73.19°, β = 82.84° and γ = 89.78° (Koster et al., Acta Crystallographica B 36, 3094, 1980; COD 2106156). The relaxed volume is 1.8% smaller. In the measured cell, the relaxed fractional coordinates put every atom within 0.04 Å of its measured place.", "Measured: formation enthalpy -85 kJ/mol, or -0.0881 eV/atom (δ).", "Measured: formation enthalpy -85 kJ/mol (δ).", "Measured: volume 14.67 Å³/atom (diffraction)."], "structure": {"cell": {"a": 6.676, "b": 9.061, "c": 10.009, "alpha": 73.49, "beta": 83.04, "gamma": 90.03}, "sites": [["Cu", "1a", 0, 0, 0], ["Cu", "1b", 0, 0, 0.5], ["Cu", "2i", 0.0307, 0.9825, 0.2497], ["Cu", "2i", 0.0698, 0.7661, 0.914], ["Cu", "2i", 0.1408, 0.2394, 0.2868], ["Cu", "2i", 0.1539, 0.5735, 0.7724], ["Cu", "2i", 0.1545, 0.5397, 0.3041], ["Cu", "2i", 0.2284, 0.4505, 0.5641], ["Cu", "2i", 0.2428, 0.8579, 0.6644], ["Cu", "2i", 0.2732, 0.15, 0.585], ["Cu", "2i", 0.3016, 0.1459, 0.063], ["Cu", "2i", 0.3362, -0.0006, 0.8392], ["Cu", "2i", 0.4396, 0.7071, 0.8667], ["Cu", "2i", 0.4583, 0.6903, 0.3482], ["Cu", "2i", 0.4719, 0.4132, 0.8648], ["In", "2i", 0.0773, 0.7185, 0.4828], ["In", "2i", 0.1427, 0.2652, 0.8173], ["In", "2i", 0.2079, 0.4707, 0.0568], ["In", "2i", 0.3252, 0.8371, 0.1044], ["In", "2i", 0.3813, 0.0067, 0.365], ["In", "2i", 0.4792, 0.3625, 0.3781]], "relaxed_in": "r²SCAN", "before_relaxation": {"source": "a measured one from the Crystallography Open Database", "space_group": "P-1", "cell": {"a": 6.724, "b": 9.126, "c": 10.071, "alpha": 73.19, "beta": 82.84, "gamma": 89.78}, "sites": [["Cu", "1a", 0, 0, 0], ["Cu", "1b", 0, 0, 0.5], ["Cu", "2i", 0.033, 0.981, 0.251], ["Cu", "2i", 0.069, 0.765, 0.915], ["Cu", "2i", 0.144, 0.24, 0.287], ["Cu", "2i", 0.153, 0.572, 0.772], ["Cu", "2i", 0.157, 0.541, 0.304], ["Cu", "2i", 0.227, 0.45, 0.563], ["Cu", "2i", 0.245, 0.857, 0.664], ["Cu", "2i", 0.273, 0.15, 0.582], ["Cu", "2i", 0.304, 0.145, 0.061], ["Cu", "2i", 0.339, 0.002, 0.838], ["Cu", "2i", 0.444, 0.706, 0.866], ["Cu", "2i", 0.461, 0.694, 0.346], ["Cu", "2i", 0.471, 0.413, 0.866], ["In", "2i", 0.079, 0.72, 0.482], ["In", "2i", 0.142, 0.265, 0.817], ["In", "2i", 0.207, 0.472, 0.056], ["In", "2i", 0.322, 0.836, 0.104], ["In", "2i", 0.382, 0.006, 0.366], ["In", "2i", 0.482, 0.364, 0.379]]}}, "notes_on_the_results": {"notes": ["The relaxed crystal is itself among the listed phases, one from the Materials Project, and the Materials Project or the COD lists a sample in its space group.", "No lower state came from starting with parallel spins."]}, "run_times": {"relaxation_and_ground_state": ["The learned potential PET-MAD, first guess at the structure, which DFT may not use (40 atoms): 10 s on 4 vCPUs (Intel Xeon).", "r²SCAN single point, 5 runs (40 atoms): from 25 s (16 k-points, spin-polarised) to 88 s (180 k-points) on 16 vCPUs (AMD EPYC), summing to 4.1 min.", "r²SCAN relaxation, 2 runs (40 atoms): 61 s (72 k-points, 4 steps) and 3.0 min (180 k-points, 5 steps) on 16 vCPUs (AMD EPYC).", "r²SCAN single point with band energies (40 atoms, 96 k-points, bands at 196 k-points): 3.6 min on 16 vCPUs (AMD EPYC).", "Together these used 3.1 vCPU-hours."]}}